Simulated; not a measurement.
{"formula": "CaNi3Si2", "space_group": "C2/m", "property": "Bader charges", "method": {"name": "r²SCAN, with Bader's analysis of the density", "program": "our DFT code", "known_error": "In our tests on over 100 crystals, our DFT code's and VASP's mean charges of an element differed by 0.01 e in the median, and by about 0.3 e at most, in perchlorates, where our DFT code's match a calculation with all the electrons."}, "notes": ["Sites are numbered by element in the order of the structure's list, and are given only where an element's atoms differ by 0.05 e or more.", "A Bader charge is not an oxidation state: in a salt it's usually smaller, and in an alloy it also counts how the atoms share the space.", "Our own script averages the atoms' charges, and gives any maximum of the density on a bond between two like atoms of a non-metal or metalloid to those atoms.", "Electrons between the atoms, as in an electride, count as an atom's unless the density has a maximum there."], "values": {"mean_charges_e": {"Ca": 1.38, "Ni": -0.44, "Si": -0.03}, "charges_of_unlike_sites_e": {"Ni1": -0.45, "Ni2": -0.38, "Ni3": -0.5, "Si1": 0.02, "Si2": -0.08}, "mean_basin_volumes_Å3": {"Ca": 13.3, "Ni": 13.8, "Si": 16.4}}, "structure": {"cell": {"a": 14.157, "b": 3.808, "c": 7.104, "beta": 113.92}, "sites": [["Ca", "4i", 0.157, 0, 0.0741], ["Ni", "4i", 0.0304, 0, 0.3566], ["Ni", "4i", 0.3194, 0, 0.5664], ["Ni", "4i", 0.4086, 0, 0.3385], ["Si", "4i", 0.1769, 0, 0.6397], ["Si", "4i", 0.482, 0, 0.8204]], "relaxed_in": "r²SCAN", "starting_structure": "a calculated one from the Alexandria database"}, "ground_state": {"method": "r²SCAN", "program": "our DFT code", "energy_above_hull_meV_per_atom": 58, "magnetic_order": "none"}, "notes_on_the_results": {"notes": ["The remaining notes are on the crystal's structure and ground state.", "The crystal lies 58 meV per atom above another structure of this formula, one from our own calculations in space group Imma."]}, "run_times": {"this_property": ["Our DFT code, r²SCAN single point with Bader charges (12 atoms, 525 k-points): 40 s on 16 vCPUs (Intel Xeon)."]}}